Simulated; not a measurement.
{"formula": "HfOSe", "space_group": "P2_13", "property": "relaxed structure and formation energy", "method": {"name": "r²SCAN", "program": "dft", "known_error": "On oxides and halides in our tests, it missed measured formation enthalpies by 0.07 eV per atom and volumes by 1% on average. Its competing phases and elements may have used any of our builds. Put on one zero, their energies agreed within 0.13 meV per atom in nine of ten, but about one magnetic run in fifty ended in another state."}, "notes": ["A learned potential took the relaxation's first steps, and DFT finished it. No distortion of lower symmetry was looked for, except any that an order of spins or orbitals brings, so the crystal may be unstable against one.", "The values with spin–orbit coupling rest on a further run, with no atom moved. All the others leave it out.", "The hull is built from a list of measured and predicted phases of these elements, in the same method. Most of those were relaxed by a learned potential and then loosely by DFT, which in a few left the potential's cell as it was.", "In our tests the cohesive energies of 22 transition metals missed by 0.4 eV per atom on average, and a compound carries its elements' errors in proportion.", "The formation energy is relative to hcp Hf, O₂ molecules and trigonal Se.", "Our list of phases has no other structure of this formula, so none was compared.", "The gap in r²SCAN is typically 20 to 30% too narrow, by our tests.", "With spin–orbit coupling a gap in r²SCAN is usually too narrow, so it needn't be nearer the real one than the gap without."], "structure": {"cell": {"a": 5.806}, "sites": [["Hf", "4a", 0.3269, 0.3269, 0.3269], ["O", "4a", 0.9002, 0.9002, 0.9002], ["Se", "4a", 0.5902, 0.5902, 0.5902]], "relaxed_in": "r²SCAN", "before_relaxation": {"source": "a calculated one from the Alexandria database", "space_group": "P2_13", "cell": {"a": 5.826}, "sites": [["Hf", "4a", 0.3276, 0.3276, 0.3276], ["O", "4a", 0.9002, 0.9002, 0.9002], ["Se", "4a", 0.591, 0.591, 0.591]]}}, "values": {"formation_energy_eV_per_atom": -2.613, "energy_above_hull_meV_per_atom": 65, "cohesive_energy_eV_per_atom": 6.52, "band_gap_eV": 2.8, "gap_is_direct": false, "least_direct_gap_eV": 3.5, "density_g_per_cm3": 9.28, "volume_Å3_per_atom": 16.31, "magnetic_order": "none", "formation_energy_with_spin_orbit_eV_per_atom": -2.607, "band_gap_with_spin_orbit_eV": 2.6, "least_direct_gap_with_spin_orbit_eV": 3.29, "dimensions_of_bonding": 3, "is_polar": false, "nearest_neighbours_Å": {"Hf–O": 2.1, "Hf–Se": 2.65}, "neighbours": {"Hf": "3 O at 2.10 Å and 4 Se (1 at 2.65 and 3 at 2.83 Å) [3 more Se at 3.68 Å]", "O": "3 Hf at 2.10 Å", "Se": "4 Hf (1 at 2.65 and 3 at 2.83 Å)"}, "shortest_distances_of_other_pairs_Å": {"Hf–Hf": 3.64}, "lowest_mixture_of_other_formulas": [{"formula": "HfO2", "space_group": "P2_1/c", "share_of_atoms": 0.5, "formation_energy_eV_per_atom": -3.802, "structure_is_from": "the Materials Project"}, {"formula": "HfSe2", "space_group": "P-3m1", "share_of_atoms": 0.5, "formation_energy_eV_per_atom": -1.554, "structure_is_from": "the Materials Project"}], "energy_above_that_mixture_meV_per_atom": 65}, "notes_on_the_results": {"notes": ["Through its 3 O and 4 Se, Hf shares edges with 6 Hf, and corners with 6 Hf.", "The relaxed crystal is itself among the listed phases, one built by analogy with a form of HfOS.", "No moments survive from a start with parallel spins.", "The band gap is indirect, from Γ to a point near k = (0.37, 0.37, 0.37). The least direct gap lies at a point near k = (0.15, 0.07, 0.01). Here k is in the reciprocal axes of the conventional cell."]}, "run_times": {"relaxation_and_ground_state": ["The learned potential PET-MAD, first guess at the structure, which DFT may not use (12 atoms): 15 s on 4 vCPUs (AMD EPYC).", "r²SCAN single point, 3 runs (12 atoms): from 9 s (32 k-points) to 21 s (250 k-points) on 4 vCPUs (AMD EPYC), summing to 51 s.", "r²SCAN relaxation (12 atoms, 54 k-points, 4 steps): 19 s on 4 vCPUs (AMD EPYC).", "r²SCAN single point with band energies, 4 runs (12 atoms, 54 k-points): from 18 s (bands at 15 k-points) to 25 s (bands at 32 k-points) on 4 vCPUs (AMD EPYC), summing to 81 s.", "r²SCAN+SOC single point with band energies, 2 runs (12 atoms, 32 k-points, bands at 11 k-points): 46 to 75 s each on 4 vCPUs (AMD EPYC).", "r²SCAN+SOC single point with band energies (12 atoms, 32 k-points, with a search for the band edges over many further k-points): 14 s on 16 vCPUs (AMD EPYC).", "Together these used 23 vCPU-minutes."]}}